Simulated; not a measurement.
{"formula": "Na2WF6", "space_group": "P4_2/mnm", "property": "electric field gradients and quadrupole couplings", "method": {"name": "r²SCAN+U (U = 3 eV on W)", "program": "dft", "known_error": "In our tests on 74 crystals, none a known magnet or with a U, 83 quadrupole couplings lay typically 10% from the measured ones, but small ones can be far off, and in four salts with nearly degenerate d orbitals Fe's Mössbauer splittings were mostly 1.6 to 3 times too large."}, "notes": ["The gradients are for atoms at rest. Vzz is the tensor's principal value of largest size. A coupling is the size of eQVzz/h, for the isotope's tabulated quadrupole moment Q (Stone, IAEA, INDC(NDS)-0833, 2021). A site's number counts its element's sites in the structure's order.", "Spin–orbit coupling is left out, which can move the gradients at and beside W. In our tests it moved some heavy elements' by next to nothing, and Bi's in Bi₂Se₃ by over half.", "We haven't compared a gradient at W with measurement, so the known error doesn't cover it.", "The gradients are those of the magnetic state, whose order, uneven filling of the orbitals or slight distortion can give a site a gradient or an asymmetry that the structure's symmetry forbids. Where it makes a site's atoms differ, the largest is given. An NQR line leaves out the hyperfine field of that order, which would split it.", "The remaining notes are on the crystal's structure and ground state.", "The gap in r²SCAN+U may be too narrow, but a U on Mo or W can also open a gap in a crystal that is really a metal.", "The magnetic orders were compared without spin–orbit coupling, which is strong on W, and can change which is lowest.", "r²SCAN+U can choose the wrong magnetic order, or give one to a crystal that really has none."], "caution": "Some of these results are doubtful; see the notes after them.", "values": {"sites": {"Na": {"Vzz_1e21_V_per_m2": 0.7, "asymmetry": 0.45, "Vzz_axis": "at right angles to c", "isotope": "23Na", "quadrupole_coupling_size_MHz": 1.77, "highest_NQR_line_MHz": 0.914}, "W": {"Vzz_1e21_V_per_m2": -27.3, "asymmetry": 0.01}, "F1": {"Vzz_1e21_V_per_m2": 8.1, "asymmetry": 0.82}, "F2": {"Vzz_1e21_V_per_m2": 8.59, "asymmetry": 0.2}}}, "structure": {"cell": {"a": 4.969, "c": 10.298}, "sites": [["Na", "4e", 0, 0, 0.3353], ["W", "2a", 0, 0, 0], ["F", "4f", 0.2791, 0.2791, 0], ["F", "8j", 0.3187, 0.3187, 0.3514]], "relaxed_in": "r²SCAN+U (U = 3 eV on W)", "starting_structure": "a calculated one from the Alexandria database"}, "ground_state": {"method": "r²SCAN+U", "program": "dft", "energy_above_hull_meV_per_atom": 0, "magnetic_order": "ferromagnetic", "kind_of_order_is_decided_in_this_method": false}, "notes_on_the_results": {"notes": ["Where the asymmetry is near 1, Vzz's sign and axis say little.", "The remaining notes are on the crystal's structure and ground state.", "The lowest calculated mixture of competing phases rests on the fitted energy of W, with which that metal's compounds are usually off by 0.1 eV for each of its atoms, and seldom by over 0.3. Alloys and other metal-rich compounds of W are left out in r²SCAN+U, and one of them might lower the mixture.", "The magnetic order is undecided, since the lowest states are too close to rank with confidence.", "The electrons with a U may settle in several states, and this is the lowest that a search found in this cell."]}, "run_times": {"this_property": ["r²SCAN+U single point with electric field gradients (18 atoms, 144 k-points, spin-polarised): 25 s on 4 vCPUs (AMD EPYC)."]}}